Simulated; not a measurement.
{"formula": "Cs2Ga2As2O7", "space_group": "Imm2", "property": "spin–orbit splittings at the band edges", "method": {"name": "r²SCAN with spin–orbit coupling", "program": "dft", "known_error": "In our tests on 11 semiconductors with no atom heavier than tellurium, r²SCAN's split-off energies were typically 5% under the measured ones (in Carrier and Wei, arXiv:cond-mat/0403409), while its gaps are usually too narrow, and its spin splittings have had only one test against measurement (Sakano et al., arXiv:1205.3005)."}, "notes": ["The bands, and so the gap, were made self-consistent with spin–orbit coupling, with no atom moved.", "Coordinates of k are in the reciprocal axes of the conventional cell.", "The remaining notes are on the crystal's structure and ground state.", "The gap in r²SCAN is typically 20 to 30% too narrow, by our tests."], "structure": {"cell": {"a": 5.556, "b": 10.225, "c": 8.997}, "sites": [["Cs", "2a", 0, 0, 0], ["Cs", "2b", 0, 0.5, 0.152], ["Ga", "4d", 0, 0.1623, 0.4062], ["As", "4d", 0, 0.2917, 0.7297], ["O", "2a", 0, 0, 0.3278], ["O", "4d", 0, 0.1538, 0.6112], ["O", "8e", 0.2387, 0.2385, 0.846]], "relaxed_in": "r²SCAN", "starting_structure": "a calculated one, made by putting other elements into a structure from the Materials Project or the Crystallography Open Database and relaxing it with the learned potential PET-OMat"}, "values": {"r²SCAN_gap_without_the_coupling_eV": 4.1, "r²SCAN_gap_with_the_coupling_eV": 4.1, "valence_top_at": "near k = (0.49, 0.01, 0.44)", "conduction_bottom_at": "near k = (0, 0, 0.75)", "valence_spin_splitting_meV": 1, "valence_spin_splitting_coefficient_α_eV_Å": 0.05, "conduction_spin_splitting_meV": 0}, "ground_state": {"method": "r²SCAN", "program": "dft", "energy_above_hull_meV_per_atom": 0, "magnetic_order": "none"}, "notes_on_the_results": {"notes": ["Without the coupling, neither edge is a threefold level that lies clear of the other bands, so no split-off energy is given.", "Spins at the valence edge: the band's two branches lie within 1 meV of each other. Near the zone-boundary point k = (0.5, 0, 0.5) they part by 2αk, with a linear coefficient α of 0.05 eV Å along [0 1 0] and next to nothing across it. The spins keep mostly to one axis, roughly along [1 0 0]. Their component along it makes up 99% of their squared length, with each direction of k weighted by its splitting squared. Rashba's pattern makes up 61% of the spins' squared length, with the same weights.", "Spins at the conduction edge: the band's two branches lie within 1 meV of each other. The edge lies 0.175 Å⁻¹ from the zone-boundary point k = (0, 1, 0), where time reversal makes them meet, and 44 meV lower than the band there. That is more than the splitting, so the edge has been moved by something else, and no linear coefficient describes it. Close to that point the band's branches part by 2αk, with α of 0.06 eV Å along [1 0 0] and next to nothing across it, which doesn't count as the edge's."]}, "run_times": {"this_property": ["r²SCAN+SOC single point with band energies (13 atoms, 45 k-points, with a search for the band edges over many further k-points): 74 s on 16 vCPUs (Intel Xeon)."]}}